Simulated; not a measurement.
{"material": "amorphous Al₇₈Hf₁₆Ta₆ oxide", "nominal_atomic_percent": {"Al": 29.55, "Hf": 6.06, "O": 62.12, "Ta": 2.27}, "how_its_cells_were_made": "The learned potential PET-MAD-S 1.6 cooled 6 melts of about 101 atoms (starting temperature 2900 to 3600 K) at 64 to 78 K/ps, with its pressure corrected to DFT's, to 45% of their starting temperature, and then to 300 K in a few ps. VASP, in r²SCAN+rVV10 without spin, then relaxed each glass's atoms and volume at 0 K. Springs kept the hot anions from pairing. So fast a quench leaves more disorder than a real glass has, and the composition may really crystallise or unmix.", "cell": "Number 5 of 6. One cell's values scatter about the glass's.", "atoms_in_the_cell": {"Al": 30, "Hf": 7, "O": 64, "Ta": 2}, "structure": {"method": "A learned potential's quench, last relaxed in r²SCAN+rVV10 by our DFT code.", "cubic_cell_side_angstrom": 10.498, "positions_angstrom": {"Al": [[6.57, 8.82, 0.17], [6.54, 1.71, 7.21], [1.16, 9.62, 9.01], [5.11, 5.9, 6.73], [3.82, 7.82, 9.23], [1.35, 2.38, 5.34], [0.29, 1.82, 8.07], [9.02, 10.2, 2.99], [1.38, 4.09, 2.5], [8.05, 0.8, 9.72], [2.99, 1.56, 3.41], [2.48, 7.36, 4.22], [3.03, 4.74, 4.86], [2.69, 2.53, 0.27], [4.3, 3.62, 1.99], [1.76, 7.28, 6.99], [7.74, 10.03, 5.38], [0.73, 0.67, 1.43], [10.3, 4.97, 8.06], [7.75, 4.75, 7.66], [9.05, 7.97, 7.78], [4.96, 3.87, 9.01], [9.62, 8.88, 0.25], [6.66, 3.31, 1.02], [8.75, 2.66, 6.09], [10.1, 8.02, 4.91], [8.25, 5.3, 5.03], [5.96, 9.99, 3.22], [2.37, 4.25, 7.82], [3.63, 1.27, 8.54]], "Hf": [[5.87, 6.82, 2.86], [10.17, 6.73, 2.3], [7.85, 6.08, 10.13], [6.11, 9.1, 7.74], [3.86, 10.18, 5.61], [9.51, 3.16, 0.52], [3.67, 10.1, 1.28]], "O": [[9.35, 4.45, 9.56], [4.74, 5.27, 5.06], [6.94, 0.37, 8.45], [6.24, 8.39, 3.87], [5.92, 9.98, 5.84], [10.27, 4.53, 1.98], [7.7, 2.11, 0.36], [10.0, 8.93, 8.9], [4.37, 0.19, 3.56], [6.66, 7.23, 1.05], [3.74, 7.54, 2.92], [5.7, 2.45, 5.71], [9.23, 6.56, 4.27], [9.5, 8.74, 2.1], [5.1, 3.52, 0.27], [2.24, 3.7, 6.08], [2.13, 5.4, 3.44], [2.68, 8.68, 5.47], [7.82, 4.59, 1.07], [0.97, 2.28, 0.67], [9.32, 4.56, 6.48], [2.07, 0.19, 2.46], [8.87, 6.24, 8.17], [1.38, 5.8, 7.96], [5.17, 2.23, 8.28], [9.6, 1.53, 9.32], [7.45, 0.21, 3.61], [4.65, 5.37, 2.08], [5.67, 9.78, 1.49], [2.64, 4.19, 1.2], [2.59, 1.15, 5.17], [9.37, 9.58, 4.65], [1.6, 0.66, 8.21], [3.61, 1.97, 1.75], [8.08, 9.84, 0.22], [6.93, 5.44, 3.75], [6.51, 4.95, 8.96], [3.06, 3.05, 9.1], [2.55, 6.31, 5.7], [0.05, 7.77, 6.59], [3.27, 0.75, 10.2], [1.4, 2.68, 3.58], [0.77, 3.47, 8.24], [3.19, 8.32, 0.53], [4.15, 10.4, 7.55], [3.81, 6.2, 10.0], [2.28, 8.33, 8.41], [6.86, 5.52, 6.33], [1.31, 6.61, 1.23], [7.95, 3.5, 4.71], [0.86, 7.76, 3.7], [9.42, 7.06, 0.39], [5.13, 8.99, 9.6], [0.71, 9.85, 0.25], [7.94, 1.08, 6.15], [4.14, 4.79, 7.69], [7.73, 3.01, 7.56], [6.0, 3.03, 2.62], [3.89, 3.34, 3.83], [4.82, 7.46, 7.52], [9.71, 1.04, 2.13], [7.37, 7.97, 9.11], [7.9, 8.7, 6.67], [10.42, 1.98, 6.27]], "Ta": [[3.14, 6.42, 1.26], [5.93, 3.72, 4.43]]}}, "density": {"method": "The volume that VASP's r²SCAN+rVV10 gave after the learned potential's quench.", "known_error": "It was 4% from the measured density (root mean square) in 45 oxide glasses and dense films.", "g_per_cm3": 4.94}, "thermal_conductivity": {"method": "Calculated by the harmonic theory of Allen and Feldman, in r²SCAN+rVV10 without spin, by our plane-wave PAW DFT code. That relaxed the cell's atoms again at its volume, to 0.003 eV/Å, and found its force constants by perturbation theory, at 500 eV and Γ. They were interpolated to 4×4×4 wavevectors, with the long-ranged forces of the Born charges. A mode's diffusivity sums its couplings to the others by the heat flux, and we gave that sum's delta function a Gaussian's standard deviation of 1.4 meV, which is four spacings of the lower half of the modes. The modes have Bose–Einstein statistics, and the structure is frozen at every temperature. Anharmonicity, the long free paths of sound waves, any electrons' heat and a film's interfaces are left out.", "known_error": "It usually reads low, and it failed its check on films. For about 55 bulk oxide glasses at room temperature, it gave a median 0.8 of the measured value, and 0.65 to 1.1 for eight in ten. About a quarter of those were measured as diffusivities, which we multiplied by our own heat capacities. For 19 oxide and nitride films the median was 0.8 too, but that range was 0.5 to 1.6, and it predicted the changes between one laboratory's films no better than assuming none. In–Zn and In–Ga–Zn oxides read 0.45 to 0.75, and no oxide of Hf or Zr could be checked. Other temperatures are nearly unchecked, and the cold values can be much lower still, as Si₃N₄'s was at 100 K.", "at_300_k_w_per_m_k": 1.04, "along_x_y_and_z_at_300_k_w_per_m_k": [1.12, 0.947, 1.04], "by_temperature_w_per_m_k": {"100 K": 0.381, "150 K": 0.604, "200 K": 0.789, "250 K": 0.93, "300 K": 1.04, "400 K": 1.18, "500 K": 1.26, "600 K": 1.31}}, "dielectric_response": {"method": "Perturbation theory in r²SCAN+rVV10 by our DFT code, on a shifted 2×2×2 mesh, with the ions' part from the harmonic modes at Γ. One soft mode can dominate that part in a cell.", "known_error": "These weren't themselves checked against measurements. In 356 oxide cells both constants were a median 2% above those of a method in VASP, whose static constant erred by about 25% against measured oxides. That one was 1.6 to 1.8 times too high for five of nine films with much La or Zr, and only 0.4 to 0.6 of the four highest measured constants, those of Nb₂O₅, SrTa₂O₆, LaLuO₃ and a bismuth borate.", "electronic_dielectric_constant": 3.21, "static_dielectric_constant": 11.6, "mean_born_charges_e": {"Al": 2.85, "Hf": 4.58, "O": -2.0, "Ta": 5.07}}, "run_times": ["r²SCAN+rVV10 relaxation, perturbation theory with a field and Allen–Feldman sums in our DFT code (103 atoms): 507 s on 16 vCPUs (AMD EPYC)."]}